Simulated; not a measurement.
{"formula": "Cs2PbYbCl6", "space_group": "Fm-3m", "property": "effective masses", "method": {"name": "r²SCAN+rVV10 without spin–orbit coupling or phonons, as the bare bands' conductivity masses, averaged over each edge's carriers at 300 K", "program": "The DFT code and BoltzTraP2 26.3.1"}, "notes": ["The distance to the next band is the least at one k-point, among the states within 0.1 eV of the edge.", "Spin–orbit coupling on its heavy atoms can change the masses markedly.", "Values are capped at 50 mₑ. A heavier mass is only rough, and the interpolation's noise can make it far too light.", "The remaining notes are on the crystal's structure and ground state.", "r²SCAN binds trivalent Yb too weakly, by about 0.6 eV for each Yb atom beyond its usual error, and divalent YbCl₂ by 0.4, in our tests against measurement.", "r²SCAN puts ytterbium's filled 4f states too high, so the real gap may be much wider than r²SCAN's.", "With spin–orbit coupling a gap in r²SCAN+rVV10 is usually too narrow, so it needn't be nearer the real one than the gap without."], "caution": "Some of these results are doubtful; see the notes after them.", "structure": {"cell": {"a": 11.003}, "sites": [["Cs", "8c", 0.25, 0.25, 0.25], ["Pb", "4a", 0, 0, 0], ["Yb", "4b", 0.5, 0.5, 0.5], ["Cl", "24e", 0.2576, 0, 0]], "relaxed_in": "r²SCAN+rVV10", "starting_structure": "a calculated one from the Open Quantum Materials Database"}, "values": {"electron_mass_mₑ": 0.56, "electron_density_of_states_mass_mₑ": 1.4, "effective_density_of_conduction_states_at_300_K_per_cm3": 4.2e+19, "conduction_bottom_at": "L", "distance_to_the_next_conduction_band_eV": 0.43, "hole_mass_mₑ": "over 50", "hole_density_of_states_mass_mₑ": "over 50", "valence_top_at": "L", "distance_to_the_next_valence_band_eV": 0.0}, "ground_state": {"method": "r²SCAN+rVV10", "program": "dft", "energy_above_hull_meV_per_atom": 26, "magnetic_order": "none"}, "notes_on_the_results": {"notes": ["Holes, whose edge lies at L: 69 mₑ in all directions. Their density-of-states mass, with all bands and valleys, is 70 mₑ. Three bands meet at the edge, to within 5 meV.", "The gap of these bands, 0.65 eV, is well under HSE06's, 2.51, so their edges may be other states than the real ones, or have other shapes.", "r²SCAN+rVV10 puts ytterbium's filled 4f states too high, so the holes here may be theirs where a real crystal's aren't.", "The remaining notes are on the crystal's structure and ground state.", "Spin–orbit coupling takes the ground state's density of states at the Fermi level from 0.00 to 1.86 per eV per atom."], "on_the_method": {"known_error": "We have no test on bands as narrow as its holes', whose masses depend strongly on the functional, and whose real carriers often hop as small polarons."}}, "run_times": {"this_property": ["r²SCAN+rVV10 single point with band energies (10 atoms, 4×4×4 k-mesh, bands at 16 k-points): 15 s on 4 vCPUs (Intel Xeon).", "r²SCAN+rVV10 single point with band energies, 4 runs (10 atoms, 4×4×4 k-mesh): from 8 s (bands at 71 k-points) to 16 s (bands at 320 k-points) on 16 vCPUs (Intel Xeon), summing to 51 s.", "BoltzTraP2, band interpolation and Boltzmann transport (10 atoms, 10 bands, 203 irreducible k-points): 5 s on 4 vCPUs (Intel Xeon).", "Together these used 15 vCPU-minutes."]}}